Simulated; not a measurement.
{"formula": "ScHfCS", "space_group": "P-3m1", "property": "electric field gradients and quadrupole couplings", "method": {"name": "r²SCAN", "program": "dft", "known_error": "In our tests on 74 crystals, 83 quadrupole couplings of various elements lay typically 10% from the measured ones, and within 25% four times in five, though small ones can be far off."}, "notes": ["The gradients are for atoms at rest. Vzz is the tensor's principal value of largest size. A coupling is the size of eQVzz/h, for the isotope's tabulated quadrupole moment Q (Stone, IAEA, INDC(NDS)-0833, 2021). A site's number counts its element's sites in the structure's order.", "Spin–orbit coupling is left out, which can move the gradients at and beside Hf. In our tests it moved some heavy elements' by next to nothing, and Bi's in Bi₂Se₃ by over half."], "structure": {"cell": {"a": 3.412, "c": 11.99}, "sites": [["Sc", "2d", "1/3", "2/3", 0.1007], ["Hf", "2d", "1/3", "2/3", 0.4002], ["C", "1a", 0, 0, 0], ["C", "1b", 0, 0, 0.5], ["S", "2d", "1/3", "2/3", 0.7467]], "relaxed_in": "r²SCAN", "starting_structure": "a calculated one from the Open Quantum Materials Database"}, "values": {"sites": {"Sc": {"Vzz_1e21_V_per_m2": 0.68, "asymmetry": 0.0, "Vzz_axis": "along c", "isotope": "45Sc", "quadrupole_coupling_size_MHz": 3.64, "highest_NQR_line_MHz": 0.779}, "Hf": {"Vzz_1e21_V_per_m2": 0.63, "asymmetry": 0.0, "isotope": "177Hf", "quadrupole_coupling_size_MHz": 51.4, "highest_NQR_line_MHz": 11.0}, "C1": {"Vzz_1e21_V_per_m2": 0.53, "asymmetry": 0.0}, "C2": {"Vzz_1e21_V_per_m2": 0.28, "asymmetry": 0.0}, "S": {"Vzz_1e21_V_per_m2": 2.39, "asymmetry": 0.0, "isotope": "33S", "quadrupole_coupling_size_MHz": 4.02, "highest_NQR_line_MHz": 2.01}}}, "ground_state": {"method": "r²SCAN", "program": "dft", "energy_above_hull_meV_per_atom": 82, "magnetic_order": "none"}, "notes_on_the_results": {"notes": ["At Hf, C1, C2 and S, a coarser mesh of k-points may change the gradient by up to a quarter, or by 0.04 × 10²¹ V/m² where it is small."]}, "run_times": {"this_property": ["r²SCAN single point with electric field gradients, 2 runs (8 atoms): 12 s (1,800 k-points) and 24 s (4,032 k-points) on 16 vCPUs (Intel Xeon)."]}}